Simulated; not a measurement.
{"formula": "Tb3Al", "space_group": "Pm-3m", "property": "magnetic ground state among collinear orders", "method": {"name": "r²SCAN", "program": "our DFT code", "known_error": "On metals with no moment on V to Ni or in an f shell in our tests, it told rightly whether a magnet has a net moment or is an antiferromagnet in 4 of 7, gave moments to 7 of 18 that have no magnetic order, and made weak magnets' moments several times too large. Its competing phases and elements may have used one too. Put on one zero, their energies agreed within 0.13 meV per atom in nine of ten, but about one magnetic run in fifty ended in another state."}, "notes": ["The moments are spins alone, and a site's is that within a sphere whose radius is about 0.4 of its atom's shortest bond.", "The polarisation is averaged over about 0.1 eV.", "A real form can lie above another if it is made at high pressure or temperature. DFT can also misrank two forms, as r²SCAN puts rutile above anatase, and hcp Co above bcc.", "Tb is calculated as trivalent, with its 4f electrons held in the core, so their moment and levels are left out. Its PAW file is pslibrary's, regenerated with an added f projector that was set by agreement with VASP."], "caution": "Some of these results are doubtful; see the notes after them.", "structure": {"cell": {"a": 4.756}, "sites": [["Tb", "3c", 0, 0.5, 0.5], ["Al", "1a", 0, 0, 0]], "relaxed_in": "r²SCAN", "starting_structure": "a calculated one from the Materials Project"}, "values": {"magnetic_order_without_4f_moments": "ferromagnetic", "kind_of_order_is_decided_in_this_method": false, "net_moment_without_4f_moments_μB_per_formula_unit": 0.72, "magnetisation_without_4f_moments_T": 0.078, "site_moments_without_4f_moments_μB": {"Tb": 0.16}, "spin_polarisation_at_fermi_level_percent_without_4f_moments": 5, "list_of_orders": [{"order": "parallel spins (0.1 μB on Tb)", "energy_meV_per_magnetic_atom": 0}, {"order": "no moments", "energy_meV_per_magnetic_atom": 0.5}]}, "ground_state": {"method": "r²SCAN", "program": "our DFT code", "energy_above_hull_meV_per_atom": 29}, "notes_on_the_results": {"notes": ["By their coarse meshes of k-points, the list's energies can be several meV off.", "Its only moments lie outside the 4f shells of Tb. The real crystal's order would be set by the 4f moments, which are left out.", "Another structure of this formula, one built by analogy with a form of Ce₃Al, in space group P6_3/mmc, lies 19 meV per atom below the crystal.", "The magnetic order is undecided, since the lowest states are too close to rank with confidence. One of them has no moments, and the values are for another. DFT often gives a metal weak moments, outside its 4f shells, that the real one lacks, so this one's may not be real.", "This is the lowest state found from six collinear starts. The list's distances and energies, per Tb, are from rougher runs with fewer k-points, on the structure relaxed from parallel spins. With the two compared states relaxed and with the full k-points, the best other state lies 1.8 meV per Tb higher.", "Its lanthanide's own metal may have a lower magnetic order or stacking than we have counted, which could raise the energy above the hull slightly."]}}